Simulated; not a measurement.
{"material": "amorphous SiO₂/largely crystalline HfO₂ with an oxide layer of 50% Be and 50% La, at 3.6×10¹⁴ cations/cm²", "family": "thinner and thicker dipole layers between amorphous silica and largely crystalline hafnia", "design": {"dopant": "La", "codopant": "Be", "share": 50, "cations": 4}, "added_cations_1e14_per_cm2": {"Be": 1.81, "La": 1.81}, "method": "Learned potentials made this structure. NEP89 quenched the two films, and PET-MAD relaxed them, and then, with every mass set to 25 u, melted the middle of the stack at 5000 K, held it at 3200 K for 4.5 ps, cooled it to 1400 K in 9 ps and then to 100 K, and relaxed it. r²SCAN at 500 eV (PAW, Γ point, dipole correction) then relaxed it for up to 12 steps, towards 0.12 eV/Å. Atoms tagged 0 stayed where the potentials put them, and those tagged 2 moved as one body. The undoped stacks' and crystalline oxides' values were calculated beforehand in the DFT code, with the same PAW files. A threshold shift is the vacuum step of a blank, which is the same stack with a layer of HfO₂, less this stack's. The blank's layer has as many cations as this one. What HSE06 adds to the blank is taken from a blank with eight. No cell was tested for whether bonds still join the silica to the hafnia.", "check_against_measurements": "At this dose the method failed its check. With La, Al and Y, mean shifts from the blank were 0.165 V off, where predicting no shift gives 0.166, though the three came out in the measured order. From the stack with no layer, which wasn't the check's zero, they were 0.05 V off. The measured values were interpolated or scaled from other doses, and the other elements and quantities are unchecked at this one. No measured shift was compared for Be. Measured with La alone, in other stacks: −55 mV for each 10¹⁴/cm² (Suarez-Segovia et al., IEEE Electron Device Letters), and −0.35 V from a cap of unknown dose (Sato et al., VLSI Symposium 2008).", "limits": "There is no silicon channel, gate metal or fixed charge, and the layer was put at the interface by hand. The potentials have no explicit long-range electrostatics. PET-MAD's energies favour large dipoles more than r²SCAN's do, so it probably exaggerates differences between layers. The slab's free faces can set its gap. The melt's height is fixed by an assumed volume for each oxide, which the added thickness mostly repeats.", "note": "This is one small glass. Its step scatters from glass to glass by 0.6 to 1.2 V, depending on the layer, so only the mean of many is a prediction. A state's shares are as the DFT code divides it among the atoms, and another division would give other shares.", "zero_of_the_shifts": "The blank only adds HfO₂ to HfO₂, which should shift nothing, yet its vacuum step lies 0.21 ± 0.05 V from that of the stack with no layer, for an unknown cause. So the zero of these shifts is unsure by about that much, and those from the blank were mostly more negative than the measured ones.", "threshold_shift_of_all_cells_V": {"mean": -0.301, "standard_error": 0.077, "cells": 127, "mean_from_the_stack_with_no_layer": -0.089}, "r2SCAN": {"vacuum_step_hafnia_less_silica_eV": -1.108, "slab_gap_eV": 4.384, "highest_filled_state_shares": {"Si": 0.0, "O": 0.95, "Hf": 0.05, "Be": 0.0, "La": 0.0}, "lowest_empty_state_shares": {"Si": 0.01, "O": 0.36, "Hf": 0.25, "Be": 0.01, "La": 0.37}, "threshold_shift_V": -0.493, "largest_force_left_eV_per_angstrom": 0.1, "dopants": {"Be": {"effective_coordination_number": 2.95, "oxygen_bond_angstrom": 1.55, "share_of_its_oxygens_on_Si": 0.17, "share_of_its_oxygens_on_Hf": 0.83}, "La": {"effective_coordination_number": 5.92, "oxygen_bond_angstrom": 2.518, "share_of_its_oxygens_on_Si": 0.55, "share_of_its_oxygens_on_Hf": 0.82}}, "Si_O_Si_bridges": 43, "oxygens_on_one_Si": 10, "O_O_bonds": 0}, "structure_from_the_learned_potentials": {"cell_angstrom": [10.5, 10.5, 28.0], "elements": "Si Si O O Si O O Si O Si Si Si O O O O Si Si O O O O Si O O O O O Si O Si O O O O O Si O Si O Si O O O O O O O O O Si O Si Si Si Si O Si O O O O O Si Si O O O O O O Si O O O O O O Hf O O O O O Hf O O Hf O Hf O O Hf O O O Hf Hf O Hf Hf O O Hf O O O O Hf Hf O Hf Hf Hf O O O O Hf O O O O O O O Hf O Hf Hf O O Hf O O O O Hf Hf Hf O Hf O O O Be La O O O Be La O", "tags": "100111101110010111010010101001011010100111000111111010001110000100111010112212212112222221111121121222211212222121211112221111112122212121211122111111111", "positions_angstrom": [[6.743, 4.477, 13.436], [10.06, 7.42, 6.503], [2.42, 7.739, 7.641], [3.344, 7.95, 9.935], [3.601, 10.108, 13.948], [0.807, 3.45, 9.772], [6.62, 3.606, 10.604], [6.4, 3.985, 7.049], [7.975, 9.758, 9.4], [2.903, 1.658, 11.905], [7.589, 1.418, 12.96], [7.18, 6.887, 6.197], [9.618, 8.591, 7.555], [1.623, 2.176, 12.762], [2.889, 2.609, 8.565], [0.519, 9.358, 9.971], [0.266, 4.738, 10.61], [7.958, 3.67, 9.657], [6.654, 5.325, 6.107], [10.496, 4.897, 12.232], [2.307, 5.9, 5.846], [6.117, 7.909, 5.466], [5.109, 3.87, 11.163], [0.992, 3.598, 7.04], [4.308, 4.678, 10.027], [8.722, 7.001, 5.637], [9.516, 7.245, 11.453], [6.251, 1.048, 8.613], [8.091, 9.01, 7.92], [10.006, 9.62, 15.14], [3.432, 8.661, 8.492], [2.216, 0.738, 10.755], [2.719, 3.866, 14.604], [0.709, 1.144, 8.487], [5.364, 4.669, 12.553], [4.889, 4.062, 7.619], [9.471, 6.087, 12.701], [2.571, 5.163, 8.32], [4.986, 8.916, 6.091], [1.524, 7.959, 11.885], [1.518, 0.062, 9.448], [9.811, 6.942, 14.034], [0.806, 8.001, 5.599], [0.138, 6.085, 7.264], [6.625, 2.439, 6.468], [6.081, 7.26, 13.595], [7.178, 0.796, 11.438], [7.094, 2.925, 13.188], [4.378, 10.445, 15.333], [9.168, 4.667, 10.107], [2.536, 7.022, 11.012], [2.778, 10.134, 8.484], [0.09, 8.535, 11.361], [1.266, 2.675, 8.374], [3.678, 4.028, 8.686], [6.469, 0.862, 6.988], [3.761, 6.615, 11.991], [4.52, 7.401, 13.228], [5.204, 5.995, 16.874], [7.447, 4.266, 8.248], [7.717, 10.283, 6.932], [4.834, 8.659, 7.697], [3.55, 8.438, 5.404], [7.438, 0.782, 9.793], [1.484, 5.181, 7.094], [7.299, 7.582, 7.682], [1.467, 5.886, 10.45], [8.421, 2.092, 9.564], [9.166, 1.396, 13.248], [5.354, 0.035, 6.064], [3.56, 6.878, 14.487], [2.321, 7.546, 6.026], [7.539, 2.393, 16.897], [10.191, 4.26, 18.895], [3.635, 4.331, 22.544], [6.08, 7.826, 22.592], [7.863, 0.762, 19.033], [6.4, 6.074, 20.78], [7.516, 0.826, 21.06], [7.707, 4.25, 18.823], [3.679, 6.071, 20.584], [2.041, 9.662, 14.1], [2.06, 9.631, 16.984], [8.933, 9.573, 20.583], [7.517, 4.325, 21.066], [8.887, 7.826, 22.541], [3.634, 0.827, 22.535], [2.268, 7.823, 21.062], [6.075, 0.821, 22.585], [5.984, 0.788, 16.148], [2.516, 7.708, 18.943], [0.081, 6.175, 17.177], [3.47, 9.484, 18.439], [7.74, 5.942, 16.879], [8.881, 0.828, 22.536], [4.314, 8.983, 13.046], [1.112, 4.352, 17.488], [10.181, 6.074, 22.169], [6.89, 9.251, 16.241], [2.268, 4.325, 21.066], [4.933, 9.572, 22.164], [6.398, 2.576, 20.778], [1.153, 9.574, 20.782], [6.473, 4.169, 17.094], [4.073, 2.634, 11.338], [6.079, 4.321, 22.596], [1.287, 1.527, 15.151], [8.927, 2.579, 20.584], [4.93, 6.072, 22.172], [2.265, 0.826, 21.064], [3.678, 2.582, 20.585], [9.043, 5.909, 18.45], [7.52, 7.823, 21.065], [4.032, 2.382, 18.381], [1.149, 6.073, 20.775], [7.85, 7.672, 18.852], [5.004, 4.188, 18.575], [2.687, 5.645, 16.739], [8.971, 2.451, 18.388], [8.885, 4.331, 22.542], [3.681, 9.571, 20.579], [1.148, 2.574, 20.774], [2.534, 0.814, 18.938], [4.934, 8.01, 18.349], [10.414, 2.725, 16.979], [2.429, 4.535, 19.006], [4.003, 5.113, 15.248], [9.966, 9.577, 12.394], [10.18, 9.573, 22.171], [3.789, 6.062, 18.461], [0.83, 7.822, 22.592], [0.824, 0.826, 22.593], [4.93, 2.574, 22.171], [4.939, 0.515, 17.957], [0.828, 4.322, 22.592], [10.204, 0.602, 18.42], [3.637, 7.825, 22.534], [1.226, 1.03, 17.144], [10.179, 2.574, 22.169], [6.572, 7.616, 17.312], [5.06, 2.672, 16.511], [0.28, 0.373, 13.799], [6.404, 9.572, 20.772], [8.927, 6.076, 20.583], [2.442, 2.677, 17.26], [9.095, 10.345, 19.167], [1.098, 7.846, 15.471], [7.998, 5.396, 12.96], [6.137, 4.608, 14.948], [3.783, 0.903, 13.022], [1.925, 2.639, 14.241], [7.931, 8.737, 14.032], [6.9, 0.507, 14.153]]}, "structure_after_r2SCAN": {"cell_angstrom": [10.5, 10.5, 28.0], "elements": "Si Si O O Si O O Si O Si Si Si O O O O Si Si O O O O Si O O O O O Si O Si O O O O O Si O Si O Si O O O O O O O O O Si O Si Si Si Si O Si O O O O O Si Si O O O O O O Si O O O O O O Hf O O O O O Hf O O Hf O Hf O O Hf O O O Hf Hf O Hf Hf O O Hf O O O O Hf Hf O Hf Hf Hf O O O O Hf O O O O O O O Hf O Hf Hf O O Hf O O O O Hf Hf Hf O Hf O O O Be La O O O Be La O", "tags": "100111101110010111010010101001011010100111000111111010001110000100111010112212212112222221111121121222211212222121211112221111112122212121211122111111111", "positions_angstrom": [[6.746, 4.438, 13.355], [10.06, 7.42, 6.503], [2.42, 7.739, 7.641], [3.35, 7.929, 9.918], [3.622, 10.053, 13.826], [0.806, 3.421, 9.774], [6.618, 3.563, 10.561], [6.4, 3.985, 7.049], [7.973, 9.746, 9.395], [2.916, 1.627, 11.837], [7.608, 1.395, 12.896], [7.18, 6.887, 6.197], [9.618, 8.591, 7.555], [1.62, 2.185, 12.63], [2.889, 2.609, 8.565], [0.505, 9.325, 9.912], [0.262, 4.706, 10.598], [7.965, 3.643, 9.637], [6.654, 5.325, 6.107], [10.492, 4.863, 12.218], [2.307, 5.9, 5.846], [6.117, 7.909, 5.466], [5.112, 3.818, 11.112], [0.992, 3.598, 7.04], [4.297, 4.672, 10.025], [8.722, 7.001, 5.637], [9.514, 7.183, 11.353], [6.251, 1.048, 8.613], [8.091, 9.01, 7.92], [10.061, 9.658, 15.07], [3.432, 8.661, 8.492], [2.22, 0.655, 10.742], [2.694, 3.85, 14.448], [0.709, 1.144, 8.487], [5.345, 4.61, 12.505], [4.889, 4.062, 7.619], [9.45, 6.061, 12.625], [2.571, 5.163, 8.32], [4.986, 8.916, 6.091], [1.503, 7.92, 11.827], [1.503, 0.042, 9.425], [9.77, 6.935, 13.946], [0.806, 8.001, 5.599], [0.138, 6.085, 7.264], [6.625, 2.439, 6.468], [6.08, 7.234, 13.463], [7.153, 0.78, 11.396], [7.144, 2.906, 13.111], [4.424, 10.284, 15.214], [9.17, 4.638, 10.092], [2.522, 6.985, 10.964], [2.778, 10.134, 8.484], [0.078, 8.48, 11.282], [1.266, 2.675, 8.374], [3.678, 4.028, 8.686], [6.469, 0.862, 6.988], [3.734, 6.55, 11.941], [4.523, 7.4, 13.114], [5.154, 5.874, 16.725], [7.447, 4.266, 8.248], [7.717, 10.283, 6.932], [4.834, 8.659, 7.697], [3.55, 8.438, 5.404], [7.438, 0.773, 9.772], [1.484, 5.181, 7.094], [7.299, 7.582, 7.682], [1.444, 5.858, 10.408], [8.436, 2.069, 9.534], [9.189, 1.35, 13.128], [5.354, 0.035, 6.064], [3.586, 6.918, 14.405], [2.321, 7.546, 6.026], [7.506, 2.266, 16.702], [10.14, 4.122, 18.667], [3.571, 4.188, 22.337], [6.016, 7.683, 22.385], [7.788, 0.614, 18.809], [6.336, 5.931, 20.573], [7.453, 0.683, 20.853], [7.662, 4.11, 18.635], [3.615, 5.928, 20.377], [2.061, 9.604, 13.936], [2.052, 9.514, 16.785], [8.87, 9.43, 20.376], [7.453, 4.182, 20.859], [8.824, 7.683, 22.334], [3.57, 0.684, 22.328], [2.204, 7.68, 20.855], [6.011, 0.678, 22.378], [6.007, 0.682, 16.062], [2.463, 7.589, 18.732], [0.037, 6.071, 16.994], [3.449, 9.368, 18.251], [7.691, 5.813, 16.707], [8.818, 0.685, 22.329], [4.326, 8.973, 12.847], [1.064, 4.232, 17.264], [10.118, 5.93, 21.962], [6.913, 9.135, 16.096], [2.204, 4.182, 20.859], [4.869, 9.429, 21.956], [6.335, 2.433, 20.571], [1.09, 9.431, 20.575], [6.414, 4.042, 16.948], [4.109, 2.553, 11.233], [6.015, 4.178, 22.388], [1.333, 1.472, 14.996], [8.863, 2.436, 20.377], [4.867, 5.929, 21.964], [2.201, 0.683, 20.857], [3.614, 2.439, 20.378], [9.002, 5.777, 18.254], [7.456, 7.68, 20.858], [3.967, 2.267, 18.194], [1.085, 5.93, 20.568], [7.806, 7.547, 18.661], [4.941, 4.068, 18.409], [2.634, 5.564, 16.542], [8.931, 2.304, 18.184], [8.822, 4.188, 22.334], [3.617, 9.428, 20.372], [1.084, 2.431, 20.567], [2.468, 0.681, 18.733], [4.894, 7.897, 18.151], [10.364, 2.582, 16.775], [2.363, 4.415, 18.796], [3.99, 5.093, 15.069], [9.936, 9.504, 12.319], [10.117, 9.43, 21.964], [3.724, 5.951, 18.273], [0.766, 7.679, 22.384], [0.76, 0.683, 22.386], [4.866, 2.431, 21.964], [4.904, 0.402, 17.829], [0.765, 4.179, 22.385], [10.148, 0.453, 18.237], [3.574, 7.682, 22.327], [1.17, 0.896, 16.962], [10.115, 2.432, 21.962], [6.537, 7.492, 17.132], [5.024, 2.537, 16.357], [0.315, 0.335, 13.668], [6.34, 9.43, 20.565], [8.864, 5.933, 20.376], [2.387, 2.554, 17.079], [9.016, 10.196, 18.955], [1.12, 7.786, 15.379], [7.976, 5.376, 12.859], [6.123, 4.545, 14.85], [3.782, 0.917, 12.994], [1.934, 2.604, 14.104], [7.936, 8.722, 13.917], [6.92, 0.481, 14.076]]}, "run_times": ["melt and quench of 2 cells with the learned potential PET-MAD, 64 runs (153 atoms): 1,815 to 4,744 s each on 4 vCPUs (AMD EPYC, Intel Xeon).", "r²SCAN relaxation, 127 runs (153 atoms): 96 to 649 s each on 16 vCPUs (AMD EPYC, Intel Xeon).", "HSE06 single point, 4 runs (153 atoms): 370 to 755 s each on 16 vCPUs (AMD EPYC, Intel Xeon)."]}